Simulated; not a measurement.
{"formula": "Cs2SnI6", "space_group": "Fm-3m", "property": "relaxed structure and ground state", "method": {"name": "PBE+D3", "program": "dft", "in_general": "The crystal is relaxed with density functional theory in a plane-wave PAW code, using PBE+D3, with spin. That is PBE, a GGA functional, with the D3(BJ) correction for dispersion forces. DFT starts from a learned potential's guess (PET-MAD or PET-OMat) where that lies near the starting structure, and from the starting structure too where the guess goes far. A few collinear magnetic orders are tried wherever a moment survives, and the relaxation keeps the starting symmetry unless such an order lowers it. All this is at 0 K, for perfectly ordered crystals, without zero-point energy, spin–orbit coupling or a Hubbard U."}, "structure": {"cell": {"a": 11.638}, "sites": [["Cs", "8c", 0.25, 0.25, 0.25], ["Sn", "4a", 0, 0, 0], ["I", "24e", 0.2487, 0, 0]], "relaxed_in": "PBE+D3", "starting_structure": "a measured one from the Crystallography Open Database", "before_relaxation": {"space_group": "Fm-3m", "cell": {"a": 11.628}, "sites": [["Cs", "8c", 0.25, 0.25, 0.25], ["Sn", "4a", 0, 0, 0], ["I", "24e", 0.2454, 0, 0]]}}, "values": {"volume_Å3_per_atom": 43.79, "density_g_per_cm3": 4.83, "formation_energy_eV_per_atom": -0.938, "band_gap_eV": 0.0, "magnetic_order": "none"}, "measured": ["Measured at an unlisted temperature: a = 11.628 Å (Stoumpos et al., Inorganic Chemistry, 2013; COD 4335642). The relaxed volume is 0.3% larger. In the measured cell, the relaxed fractional coordinates put every atom within 0.04 Å of its measured place."], "notes_on_the_results": {"notes": ["Relaxed Cs₂SnI₆: space group Fm-3m, 9 atoms in the primitive cell, 43.79 Å³ per atom, 4.83 g/cm³", "Neighbours: Cs has 12 I at 4.11 Å [CsI₁₂ cuboctahedron]. Sn has 6 I at 2.89 Å [SnI₆ octahedron]. I has 1 Sn at 2.89 Å and 4 Cs at 4.11 Å.", "Formation energy: −0.938 eV per atom, from bcc Cs (space group Im-3m), white Sn (space group I4_1/amd; PBE+D3 puts this form 49 meV per atom lower than grey Sn) and solid I₂ (space group Cmce).", "Magnetism: no moments survive from a start with parallel spins.", "Band gap (PBE+D3): none, or under 0.05 eV, as the valence and conduction bands touch or nearly do. The density of states at the Fermi level, averaged over about 0.1 eV, is 0.05 per eV per atom."]}, "run_times": {"this_calculation": ["PBE+D3 single point, 3 runs (9 atoms): from 5 s (4×4×4 k-mesh, light settings) to 7 s (4×4×4 k-mesh, spin-polarised, light settings) on 4 vCPUs (Intel Xeon), summing to 18 s.", "PBE+D3 relaxation, 3 runs (9 atoms): from 8 s (6×6×6 k-mesh, 2 steps) to 14 s (4×4×4 k-mesh, 5 steps) on 4 vCPUs, summing to 32 s.", "PBE+D3 single point with band energies, 3 runs (9 atoms, 5×5×5 k-mesh): from 6 s (bands at 2 k-points) to 16 s (bands at 83 k-points) on 4 vCPUs, summing to 30 s.", "s-dftd3, D3 dispersion energies at several volumes (9 atoms): 2 s on 4 vCPUs (Intel Xeon).", "Together these used 5.5 vCPU-minutes."]}}